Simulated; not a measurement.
{"formula": "Ba2MoO3F4", "space_group": "Cc", "property": "spin–orbit splittings at the band edges", "method": {"name": "r²SCAN with spin–orbit coupling", "program": "dft", "known_error": "In our tests on 11 semiconductors with no atom heavier than tellurium, r²SCAN's split-off energies were typically 5% under the measured ones (in Carrier and Wei, arXiv:cond-mat/0403409), while its gaps are usually too narrow, and its spin splittings have had only one test against measurement (Sakano et al., arXiv:1205.3005)."}, "notes": ["The bands, and so the gap, were made self-consistent with spin–orbit coupling, with no atom moved.", "Coordinates of k are in the reciprocal axes of the conventional cell.", "The remaining notes are on the crystal's structure and ground state.", "In a wide-gap oxide of Ti, V, Nb, Ta, Mo or W, the gap in r²SCAN is typically 0 to 15% below the measured edge of absorption, by our tests."], "structure": {"cell": {"a": 11.421, "b": 9.428, "c": 7.198, "beta": 126.12}, "sites": [["Ba", "4a", 0, 0.1163, 0], ["Ba", "4a", 0.2072, 0.3214, 0.6803], ["Mo", "4a", 0.3839, 0.0343, 0.5581], ["O", "4a", 0.0587, 0.4085, 0.1787], ["O", "4a", 0.2834, 0.1823, 0.394], ["O", "4a", 0.3688, 0.061, 0.795], ["F", "4a", 0.0011, 0.1519, 0.3771], ["F", "4a", 0.1858, 0.0817, 0.8896], ["F", "4a", 0.3176, 0.464, 0.059], ["F", "4a", 0.4613, 0.1675, 0.1899]], "relaxed_in": "r²SCAN", "starting_structure": "a calculated one from the Materials Project"}, "values": {"r²SCAN_gap_without_the_coupling_eV": 3.64, "r²SCAN_gap_with_the_coupling_eV": 3.63, "valence_top_at": "zone-boundary point k = (0, 1, 0)", "conduction_bottom_at": "zone-boundary point k = (0, 1, 0)", "valence_spin_splitting_meV": 0, "valence_spin_splitting_coefficient_α_eV_Å": "under 0.05", "conduction_spin_splitting_meV": 0, "conduction_spin_splitting_coefficient_α_eV_Å": "under 0.05"}, "ground_state": {"method": "r²SCAN", "program": "dft", "energy_above_hull_meV_per_atom": 0, "magnetic_order": "none"}, "notes_on_the_results": {"notes": ["Without the coupling, neither edge is a threefold level that lies clear of the other bands, so no split-off energy is given.", "Spins at the valence edge: the band's two branches lie within 1 meV of each other. Near the zone-boundary point k = (0, 1, 0) they have no splitting that is linear in k, or one with a coefficient under 0.05 eV Å.", "Spins at the conduction edge: the band's two branches lie within 1 meV of each other. Near the zone-boundary point k = (0, 1, 0) they have no splitting that is linear in k, or one with a coefficient under 0.05 eV Å."]}, "run_times": {"this_property": ["r²SCAN+SOC single point with band energies (20 atoms, 32 k-points, with a search for the band edges over many further k-points): 59 s on 16 vCPUs (AMD EPYC)."]}}